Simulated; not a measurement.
{"formula": "Ca2CuZn2P3", "space_group": "P6_3/mmc", "property": "self-trapping of a carrier as a small polaron", "of": {"carrier": "hole"}, "method": {"name": "r²SCAN supercell at one k-point, searched from several distortions in PBEsol, with the carrier's self-interaction avoided by taking its energy from an orbital of the distorted, neutral cell and its forces from a run with a twentieth of it, and corrected for the cell's size", "program": "VASP 6.6.1, with our DFT code for the permittivities, and pydefect 0.10.1 for the correction", "known_error": "In 34 cases in oxides and halides, of which only three were free holes, it agreed with measurement on whether a carrier traps itself."}, "caution": "Some of these results are doubtful; see the notes after them.", "values": {"trapping_energy_eV": null}, "structure": {"cell": {"a": 4.015, "c": 21.465}, "sites": [["Ca", "4e", 0, 0, 0.1586], ["Cu", "2c", "1/3", "2/3", 0.25], ["Zn", "4f", "1/3", "2/3", 0.5424], ["P", "2d", "1/3", "2/3", 0.75], ["P", "4f", "1/3", "2/3", 0.0749]], "relaxed_in": "r²SCAN", "starting_structure": "a measured one from the Crystallography Open Database"}, "ground_state": {"method": "r²SCAN", "program": "our DFT code", "energy_above_hull_meV_per_atom": 0, "magnetic_order": "none"}, "notes_on_the_results": {"notes": ["The supercell has 112 atoms, and its images lie 10.6 Å apart. In that cell, at one mean-value k-point, away from Γ, VASP relaxed four starting distortions with PBEsol. In r²SCAN, at that k-point, the undistorted cell's highest filled orbital is 57% on Cu, 35% on P and 8% on Ca, counting only what lies within spheres about the atoms. The hole's level is the energy of the highest filled orbital of the distorted, neutral cell.", "Self-trapping energy: not settled, since from one starting structure its level reached the other band edge, which a semilocal gap puts too near, and the method can't follow it there.", "No starting structure that finished left the hole localised.", "The remaining notes are on the crystal's structure and ground state.", "In r²SCAN, a gap as narrow as this crystal's is often half the real one, or less."]}, "run_times": {"this_property": ["Our DFT code, r²SCAN single point (16 atoms, 72 k-points): 12 s on 4 vCPUs (AMD EPYC).", "Our DFT code, r²SCAN DFPT Γ-point phonons, permittivity and Born charges with their ground state (16 atoms, 162 k-points, further k-points of its own for the field's response): 1.8 min on 16 vCPUs (AMD EPYC)."]}}